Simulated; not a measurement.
{"formula": "Pd5Cu", "space_group": "C2/m", "property": "magnetic ground state among collinear orders", "method": {"name": "r²SCAN", "program": "dft", "known_error": "On metals with no moment on V to Ni or in an f shell in our tests, it told rightly whether a magnet has a net moment or is an antiferromagnet in 4 of 7, gave moments to 7 of 18 that have no magnetic order, and made weak magnets' moments several times too large. Its competing phases and elements may have used any of our builds. Put on one zero, their energies agreed within 0.13 meV per atom in nine of ten, but about one magnetic run in fifty ended in another state."}, "notes": ["The moments are spins alone, and a site's is that within a sphere whose radius is about 0.4 of its atom's shortest bond.", "A label such as Pd1 counts that element's sites, in the structure's order."], "caution": "Some of these results are doubtful; see the notes after them.", "values": {"magnetic_order": "ferromagnetic", "kind_of_order_is_decided_in_this_method": true, "net_moment_μB_per_formula_unit": 1.37, "magnetisation_T": 0.18, "site_moments_μB": {"Pd1": 0.3, "Pd2": 0.28, "Pd3": 0.27, "Cu": 0.05}, "spin_polarisation_at_fermi_level_percent": -45, "list_of_orders": [{"order": "parallel spins", "energy_meV_per_magnetic_atom": 0}, {"order": "no moments", "energy_meV_per_magnetic_atom": 6.1}]}, "structure": {"cell": {"a": 4.734, "b": 8.219, "c": 4.726, "beta": 109.37}, "sites": [["Pd", "2a", 0, 0, 0], ["Pd", "4g", 0, 0.336, 0], ["Pd", "4h", 0, 0.1664, 0.5], ["Cu", "2d", 0, 0.5, 0.5]], "relaxed_in": "r²SCAN", "starting_structure": "a calculated one from the Alexandria database"}, "ground_state": {"method": "r²SCAN", "program": "dft", "energy_above_hull_meV_per_atom": 11}, "notes_on_the_results": {"notes": ["By their coarse meshes of k-points, the list's energies can be several meV off.", "The polarisation is averaged over about 0.1 eV, and is negative since it favours the minority spin.", "Another structure of this formula, one from Alexandria in space group Cmmm, lies 10 meV per atom below the crystal.", "DFT often gives a metal weak moments that the real one lacks, so this one's may not be real.", "This is the lowest state found from seven collinear starts. The list's distances and energies, per Pd, are from rougher runs with fewer k-points, on the structure relaxed from parallel spins. With the two compared states relaxed and with the full k-points, the best other state lies 4.4 meV per Pd higher."]}}